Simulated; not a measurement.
{"formula": "Rb3MgI5", "space_group": "I4/mcm", "property": "orbital make-up of the electronic states", "method": {"name": "r²SCAN+rVV10, with Löwdin's projections of the states", "program": "our DFT code", "known_error": "In our tests on 61 crystals, our DFT code and VASP agreed within 0.05 eV on a centre and 1 point on a share nine times in ten, but another choice of orbitals often changes a share by 10 to 60% of itself, and typically moves a centre by 0.1 eV, or by 0.3 for an early metal's d and 0.7 for a metal's p."}, "notes": ["Our DFT code projects the states on free atoms' orbitals, made orthogonal by Löwdin's method, and our own script averages over energy, so counts and shares are approximate.", "A shell's centre is the mean energy of the middle 80% of its filled states, over all its element's atoms, and its marks are the means around their 10% and 90% points. Its count includes its share of the bonds, so a formally empty shell has one too.", "Energies are from the valence-band top, and states are counted down to −17 eV. A shell may have gaps between its marks, so its centre is a mean and needn't be a level. Weight in a distant band can pull a mark far out, and the centre too.", "The shares of the highest filled and the lowest empty state are means over any states that are degenerate with them. Those within 0.3 eV can differ, since a flatter band nearby can outweigh that state.", "These states are calculated without spin–orbit coupling, which would split I 5p and Rb 4p.", "The remaining notes are on the crystal's structure and ground state.", "The gap of a halide in r²SCAN+rVV10 is typically 25 to 35% too narrow, by our tests.", "With spin–orbit coupling a gap in r²SCAN+rVV10 is usually too narrow, so it needn't be nearer the real one than the gap without."], "caution": "Some of these results are doubtful; see the notes after them.", "values": {"filled_shells": {"Rb 4p": {"electrons_per_atom": 6.0, "centre_eV": -10.23, "lower_mark_eV": -10.4, "upper_mark_eV": -10.0}, "I 5p": {"electrons_per_atom": 5.7, "centre_eV": -1.43, "lower_mark_eV": -2.6, "upper_mark_eV": -0.3}}, "shares_within_0.3_eV_of_the_valence_band_top_percent": {"I 5p": 98, "the rest": 2}, "shares_within_0.3_eV_of_the_conduction_band_bottom_percent": {"I 5p": 6, "the rest": 94}, "shares_of_the_highest_filled_state_percent": {"I 5p": 99, "the rest": 1}, "shares_of_the_lowest_empty_state_percent": {"I 5p": 3, "the rest": 97}}, "structure": {"cell": {"a": 9.646, "c": 16.454}, "sites": [["Rb", "4a", 0, 0, 0.25], ["Rb", "8h", 0.1511, 0.6511, 0], ["Mg", "4b", 0, 0.5, 0.25], ["I", "4c", 0, 0, 0], ["I", "16l", 0.1558, 0.6558, 0.3517]], "relaxed_in": "r²SCAN+rVV10", "starting_structure": "a calculated one from the Alexandria database"}, "ground_state": {"method": "r²SCAN+rVV10", "program": "our DFT code", "energy_above_hull_meV_per_atom": 5, "magnetic_order": "none"}, "notes_on_the_results": {"notes": ["The highest energy at which Rb 4p holds most of the states is −9.81 eV, and the next band begins 6.30 eV above that.", "The rest of the states lies in shells that aren't named, such as most elements' outer s, or in no orbital, as between the atoms. At the conduction-band bottom it is so large that the named shells are a poor description. Most metals' empty p shells aren't projected on, so their neighbours' counts and shares take in part of that weight."]}, "run_times": {"this_property": ["Our DFT code, r²SCAN+rVV10 single point with density of states (18 atoms, 3×3×3 k-mesh, 7×7×7 k-mesh for the density of states): 34 s on 16 vCPUs (AMD EPYC)."]}}